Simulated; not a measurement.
{"material": "amorphous Al₂Zr₂O₇ on Si", "family": "amorphous insulators on silicon, germanium and other cubic channels", "design": {"channel": "Si", "host": "Al", "guest": "Zr", "share": 0.5, "nitrogen": 0}, "what": "one periodic stack of amorphous Al₂Zr₂O₇ and Si(001), with two interfaces", "formula": "Al22Zr22O93Si88", "method": "A stack is periodic, with two abrupt interfaces on Si(001), and has no native oxide, interlayer, hydrogen or fixed charge. The insulator has just enough extra anions to take the electrons of the faces' cut bonds. The insulator was melted and quenched between the faces by the learned potential PET-MAD, with every mass set to 25 u, under restraints that keep the channel whole, its back bonds free of anions, the anions apart and the film unpolarised. Then r²SCAN relaxed it for up to about eight steps at one k-point, with the channel's inner planes held, and lined up the two sides by the potentials at their atoms. The insulator's edges are medians over 6 cells of the glass alone, which PET-MAD quenched and r²SCAN relaxed. They are from PBE0 with 1/ε∞ of exact exchange, in one snapshot of PET-MAD's zero-point and 300 K vibrations. The channel's edges are HSE06's at r²SCAN's lattice, with the valence edge raised as spin–orbit coupling raises r²SCAN's. The code is our DFT code, but for the channel's lattice and spin–orbit shift and the glass's ε∞, which are VASP's.", "check_against_measurements": {"summary": "This method failed its check, against internal photoemission from one group on 12 channels and photoemission from seven groups on silicon. Between channels, a change in the insulator's conduction edge over the channel's valence edge was 0.68 eV off (root mean square), where 0.5 was allowed and predicting no change gives 0.70. A change of insulator was 0.69 eV off for electrons, against 0.64, and 0.87 for holes, against 0.92. Without silica, both were about twice as far off as predicting no change. Against internal photoemission, the conduction edges of insulators other than silica lay 0.5 eV too low on silicon, on average, and 0.5 eV too high on germanium. Barriers for holes were 0.7 eV too high on average, and Al₂O₃'s and HfO₂'s on silicon 0.9 to 2.3 eV too high. Nine of the alloy channels weren't compared, SiGe among them. The channel's gap, which the barrier for electrons subtracts, is unchecked, as are the density, the permittivity and the bonds.", "properties": {}}, "caveats": ["The potential feels no long-range field, and it sets where the ions near the interface end up, and so the interface's dipole. Melting eight pairs again in r²SCAN moved their mean barriers by up to 0.7 eV, and the standard errors leave that out.", "A stack has a gap if r²SCAN gives it over 0.3 eV at its one k-point. The others are averaged in, and the mean is unsound if they are the majority.", "By our own rule, a cell is partly crystallised if its cations' strongest Bragg peak is over half a perfect crystal's. Glassy ones have 0.15 to 0.4 of it, and some lie between.", "The hybrid's gaps of these glasses can miss those of real films by about 2 eV either way. Silica's is 9.9 eV against a measured 8.9 (Afanas'ev and Stesmans, 2000)."], "against_photoemission": "This very pair wasn't compared. In the check's Al₂O₃ on Si, the insulator's conduction edge over the channel's valence edge is 1.37 eV below the median of 4 series of measurements (whose values span 0.6 eV), and the barrier for holes is 1.87 eV above the median of 6 series of measurements (whose values span 1.0 eV). In the check's Al₂Hf₂O₇ on Si, the insulator's conduction edge over the channel's valence edge is 0.76 eV below one group's measured value, and the barrier for holes is 1.77 eV above one group's measured value. In the check's AlLaO₃ on Si, the insulator's conduction edge over the channel's valence edge is within 0.1 eV of one group's measured value, and the barrier for holes is 0.36 eV above what follows from that group's gap of the insulator. In the check's ZrO₂ on Si, the insulator's conduction edge over the channel's valence edge is 0.57 eV below the median of 3 series of measurements (whose values span 1.0 eV), and the barrier for holes is 0.30 eV above the median of 3 series of measurements (whose values span 0.6 eV). This design may miss by another amount.", "this_stack": {"electron_barrier_ev": 0.939, "hole_barrier_ev": 4.277, "r2scan_gap_at_one_k_point_ev": 0.953}, "mean_of_all_stacks": {"electron_barrier_ev": 1.27, "hole_barrier_ev": 3.947, "percent_with_a_gap": 100.0}, "partly_crystallised": false, "strongest_bragg_peak_of_the_cations": 0.225, "mean_atom_of_the_channel_faces": {"bonds_to_insulator_anions": 2.0, "bonds_to_insulator_cations": 0.0, "bonds_along_the_face": 0.0, "share_with_under_four_bonds": 0.0}, "largest_force_left_ev_angstrom": 0.408, "quench_ps": 13.8, "structure_from_learned_potential": {"lattice_angstrom": [[10.88, 0.0, 0.0], [0.0, 10.88, 0.0], [0.0, 0.0, 30.873]], "sites_fractional": [["Si", 0.0277, 0.0318, 0.4372], ["Si", 0.2338, 0.2344, 0.4361], ["Si", 0.9846, 0.4951, 0.4376], ["Si", 0.2537, 0.7954, 0.4452], ["Si", 0.4672, 0.9967, 0.442], ["Si", 0.7913, 0.2728, 0.4495], ["Si", 0.5431, 0.5065, 0.445], ["Si", 0.7436, 0.7197, 0.4415], ["Si", 0.1282, 0.3831, 0.3963], ["Si", 0.3709, 0.1248, 0.3916], ["Si", 0.1283, 0.885, 0.3925], ["Si", 0.3762, 0.6284, 0.4075], ["Si", 0.6384, 0.3665, 0.3988], ["Si", 0.8762, 0.1317, 0.3981], ["Si", 0.6236, 0.876, 0.4044], ["Si", 0.8727, 0.6236, 0.3916], ["Si", 0.0015, 0.2546, 0.3528], ["Si", 0.251, 0.0019, 0.3483], ["Si", 0.0015, 0.7529, 0.3518], ["Si", 0.2581, 0.508, 0.3554], ["Si", 0.5041, 0.2523, 0.3531], ["Si", 0.7478, 0.9995, 0.3563], ["Si", 0.4998, 0.7504, 0.3572], ["Si", 0.7487, 0.4952, 0.3509], ["Si", 0.125, 0.125, 0.3083], ["Si", 0.375, 0.375, 0.3083], ["Si", 0.125, 0.625, 0.3083], ["Si", 0.375, 0.875, 0.3083], ["Si", 0.625, 0.125, 0.3083], ["Si", 0.875, 0.375, 0.3083], ["Si", 0.625, 0.625, 0.3083], ["Si", 0.875, 0.875, 0.3083], ["Si", 0.0, 0.0, 0.2643], ["Si", 0.25, 0.25, 0.2643], ["Si", 0.0, 0.5, 0.2643], ["Si", 0.25, 0.75, 0.2643], ["Si", 0.5, 0.0, 0.2643], ["Si", 0.75, 0.25, 0.2643], ["Si", 0.5, 0.5, 0.2643], ["Si", 0.75, 0.75, 0.2643], ["Si", 0.125, 0.375, 0.2202], ["Si", 0.375, 0.125, 0.2202], ["Si", 0.125, 0.875, 0.2202], ["Si", 0.375, 0.625, 0.2202], ["Si", 0.625, 0.375, 0.2202], ["Si", 0.875, 0.125, 0.2202], ["Si", 0.625, 0.875, 0.2202], ["Si", 0.875, 0.625, 0.2202], ["Si", 0.0, 0.25, 0.1762], ["Si", 0.25, 0.0, 0.1762], ["Si", 0.0, 0.75, 0.1762], ["Si", 0.25, 0.5, 0.1762], ["Si", 0.5, 0.25, 0.1762], ["Si", 0.75, 0.0, 0.1762], ["Si", 0.5, 0.75, 0.1762], ["Si", 0.75, 0.5, 0.1762], ["Si", 0.125, 0.125, 0.1321], ["Si", 0.375, 0.375, 0.1321], ["Si", 0.125, 0.625, 0.1321], ["Si", 0.375, 0.875, 0.1321], ["Si", 0.625, 0.125, 0.1321], ["Si", 0.875, 0.375, 0.1321], ["Si", 0.625, 0.625, 0.1321], ["Si", 0.875, 0.875, 0.1321], ["Si", 0.001, 0.0026, 0.0858], ["Si", 0.2514, 0.2434, 0.0875], ["Si", 0.0043, 0.4981, 0.0879], ["Si", 0.2503, 0.7482, 0.088], ["Si", 0.5032, 0.9988, 0.088], ["Si", 0.7536, 0.2478, 0.0857], ["Si", 0.5095, 0.4974, 0.0893], ["Si", 0.7534, 0.7445, 0.0877], ["Si", 0.1259, 0.3689, 0.044], ["Si", 0.379, 0.1206, 0.0426], ["Si", 0.1295, 0.8752, 0.0427], ["Si", 0.3855, 0.6234, 0.0476], ["Si", 0.6378, 0.3843, 0.0423], ["Si", 0.8788, 0.1267, 0.0382], ["Si", 0.6301, 0.8729, 0.045], ["Si", 0.8837, 0.6229, 0.0428], ["Si", 0.9876, 0.2748, 0.9938], ["Si", 0.2766, 0.972, 0.9978], ["Si", 0.9872, 0.7679, 0.999], ["Si", 0.2844, 0.4722, 0.0082], ["Si", 0.4907, 0.2714, 0.0046], ["Si", 0.7734, 0.9696, 0.9988], ["Si", 0.487, 0.7658, 0.0022], ["Si", 0.785, 0.4885, 0.9938], ["O", 0.0941, 0.5418, 0.7576], ["O", 0.4265, 0.2513, 0.7342], ["Al", 0.6493, 0.6582, 0.922], ["O", 0.8769, 0.3444, 0.6265], ["Zr", 0.0271, 0.0203, 0.6261], ["Al", 0.2381, 0.9112, 0.6767], ["O", 0.1282, 0.1366, 0.4513], ["O", 0.301, 0.766, 0.8887], ["O", 0.8449, 0.7599, 0.4765], ["O", 0.9822, 0.7756, 0.5475], ["Al", 0.2598, 0.7542, 0.5926], ["Zr", 0.635, 0.9632, 0.8957], ["Al", 0.8709, 0.777, 0.5893], ["O", 0.0901, 0.9561, 0.6932], ["O", 0.0777, 0.6723, 0.8224], ["Zr", 0.1802, 0.741, 0.7707], ["O", 0.7638, 0.212, 0.7272], ["Zr", 0.1842, 0.6416, 0.9185], ["Zr", 0.5901, 0.2734, 0.703], ["Al", 0.466, 0.6316, 0.5943], ["O", 0.0432, 0.5583, 0.8881], ["Zr", 0.8835, 0.2997, 0.7688], ["O", 0.2273, 0.0019, 0.9489], ["Al", 0.9669, 0.2553, 0.6624], ["Al", 0.1045, 0.4545, 0.7107], ["Al", 0.3333, 0.3684, 0.8603], ["O", 0.6307, 0.3868, 0.8892], ["Zr", 0.0184, 0.5756, 0.5459], ["O", 0.0292, 0.8624, 0.8838], ["O", 0.9911, 0.3952, 0.5474], ["O", 0.767, 0.7198, 0.7564], ["O", 0.3069, 0.2802, 0.4788], ["O", 0.5878, 0.4067, 0.7574], ["Al", 0.4413, 0.9299, 0.7994], ["O", 0.8806, 0.61, 0.5913], ["O", 0.3642, 0.894, 0.4586], ["O", 0.8807, 0.8682, 0.9872], ["O", 0.8855, 0.3891, 0.4512], ["Al", 0.2104, 0.5218, 0.6276], ["O", 0.5431, 0.7188, 0.9568], ["O", 0.7782, 0.0023, 0.8427], ["O", 0.2376, 0.5417, 0.9648], ["O", 0.504, 0.0992, 0.4787], ["Zr", 0.3978, 0.4331, 0.7597], ["O", 0.6063, 0.6327, 0.6201], ["O", 0.1033, 0.9303, 0.7879], ["Zr", 0.9196, 0.6166, 0.7815], ["Zr", 0.4083, 0.6535, 0.8394], ["Al", 0.506, 0.9694, 0.6964], ["O", 0.7111, 0.9939, 0.9522], ["O", 0.2034, 0.8828, 0.6207], ["O", 0.1692, 0.618, 0.5815], ["O", 0.4569, 0.4469, 0.8277], ["Zr", 0.6486, 0.4543, 0.833], ["Al", 0.9902, 0.8186, 0.4928], ["O", 0.2597, 0.3739, 0.6164], ["Zr", 0.9701, 0.9773, 0.8379], ["O", 0.3827, 0.3704, 0.9908], ["Zr", 0.2905, 0.9585, 0.8905], ["O", 0.3988, 0.2563, 0.8893], ["O", 0.8842, 0.3801, 0.981], ["O", 0.1924, 0.1344, 0.7418], ["Al", 0.5715, 0.4015, 0.5439], ["O", 0.3534, 0.0259, 0.6802], ["O", 0.8141, 0.4822, 0.7516], ["O", 0.712, 0.4045, 0.5698], ["O", 0.14, 0.0762, 0.8656], ["O", 0.2548, 0.3922, 0.712], ["Zr", 0.7581, 0.5051, 0.6263], ["O", 0.2758, 0.7794, 0.7089], ["O", 0.5296, 0.4059, 0.4886], ["O", 0.0079, 0.7417, 0.74], ["O", 0.9467, 0.8489, 0.6347], ["O", 0.0008, 0.1475, 0.7883], ["O", 0.033, 0.7164, 0.9513], ["O", 0.7758, 0.2402, 0.5011], ["O", 0.4646, 0.5776, 0.7154], ["O", 0.9248, 0.1595, 0.8741], ["Al", 0.6613, 0.7828, 0.6442], ["O", 0.5088, 0.8149, 0.67], ["O", 0.3385, 0.636, 0.6366], ["Zr", 0.8887, 0.8176, 0.6988], ["O", 0.6389, 0.1458, 0.8828], ["O", 0.752, 0.2882, 0.8175], ["O", 0.7509, 0.5631, 0.9494], ["O", 0.9679, 0.4239, 0.8103], ["O", 0.2845, 0.5269, 0.8729], ["O", 0.5765, 0.6302, 0.7916], ["O", 0.3373, 0.8037, 0.8033], ["Al", 0.5475, 0.2589, 0.9083], ["O", 0.3464, 0.0438, 0.8243], ["Zr", 0.2082, 0.1588, 0.8069], ["O", 0.3749, 0.8596, 0.9894], ["Zr", 0.6943, 0.7548, 0.8214], ["O", 0.9778, 0.9724, 0.4811], ["O", 0.6658, 0.4328, 0.6776], ["O", 0.9592, 0.1187, 0.5773], ["Zr", 0.8699, 0.2732, 0.5594], ["O", 0.4587, 0.9789, 0.9075], ["O", 0.8837, 0.7974, 0.8229], ["Al", 0.4015, 0.6982, 0.6862], ["O", 0.8908, 0.1081, 0.6617], ["O", 0.0545, 0.2283, 0.9503], ["O", 0.6436, 0.6131, 0.4602], ["O", 0.6097, 0.093, 0.6847], ["O", 0.0915, 0.5336, 0.6633], ["O", 0.1167, 0.1814, 0.6517], ["O", 0.7976, 0.5909, 0.8379], ["Zr", 0.2878, 0.2192, 0.6861], ["Al", 0.067, 0.2068, 0.8952], ["Al", 0.4476, 0.2374, 0.4982], ["Zr", 0.6599, 0.5735, 0.7286], ["O", 0.2705, 0.3396, 0.8021], ["O", 0.5525, 0.8677, 0.8371], ["O", 0.1497, 0.7776, 0.4824], ["O", 0.1567, 0.3154, 0.8657], ["O", 0.295, 0.5829, 0.7897], ["O", 0.768, 0.6641, 0.6745], ["O", 0.7255, 0.8302, 0.5954], ["O", 0.7421, 0.7789, 0.8951], ["O", 0.9965, 0.3298, 0.7123], ["O", 0.8883, 0.9832, 0.7346], ["Al", 0.0504, 0.0314, 0.744], ["O", 0.5586, 0.2228, 0.9623], ["O", 0.0275, 0.5642, 0.4819], ["O", 0.4782, 0.2638, 0.5539], ["O", 0.5742, 0.6272, 0.8718], ["O", 0.3958, 0.7459, 0.5651], ["O", 0.7278, 0.9002, 0.6825], ["O", 0.511, 0.9464, 0.7511], ["Al", 0.7713, 0.0584, 0.6995], ["Zr", 0.1303, 0.4841, 0.827], ["Al", 0.7752, 0.1663, 0.8544], ["O", 0.454, 0.2723, 0.6509], ["Zr", 0.9278, 0.7113, 0.8824], ["Al", 0.4069, 0.3367, 0.6012], ["O", 0.4661, 0.4781, 0.5777]]}, "structure_after_r2scan": {"lattice_angstrom": [[10.88, 0.0, 0.0], [0.0, 10.88, 0.0], [0.0, 0.0, 30.873]], "sites_fractional": [["Si", 0.0242, 0.0294, 0.4376], ["Si", 0.2289, 0.2309, 0.4356], ["Si", 0.9821, 0.4922, 0.4363], ["Si", 0.2569, 0.796, 0.4494], ["Si", 0.4677, 0.9972, 0.4419], ["Si", 0.7848, 0.2765, 0.4464], ["Si", 0.5403, 0.5117, 0.4439], ["Si", 0.7457, 0.719, 0.4442], ["Si", 0.1267, 0.3814, 0.3961], ["Si", 0.3687, 0.1228, 0.3916], ["Si", 0.1273, 0.8801, 0.3954], ["Si", 0.3742, 0.6301, 0.4092], ["Si", 0.6341, 0.3706, 0.3981], ["Si", 0.8742, 0.1309, 0.3984], ["Si", 0.6257, 0.8763, 0.4064], ["Si", 0.871, 0.6255, 0.3924], ["Si", 0.0001, 0.253, 0.3526], ["Si", 0.2479, 0.9981, 0.3491], ["Si", 0.0014, 0.7522, 0.3521], ["Si", 0.2572, 0.5077, 0.3556], ["Si", 0.5021, 0.2509, 0.3528], ["Si", 0.7473, 0.9984, 0.3562], ["Si", 0.5003, 0.7511, 0.3582], ["Si", 0.7493, 0.4962, 0.3506], ["Si", 0.125, 0.125, 0.3083], ["Si", 0.375, 0.375, 0.3083], ["Si", 0.125, 0.625, 0.3083], ["Si", 0.375, 0.875, 0.3083], ["Si", 0.625, 0.125, 0.3083], ["Si", 0.875, 0.375, 0.3083], ["Si", 0.625, 0.625, 0.3083], ["Si", 0.875, 0.875, 0.3083], ["Si", 0.0, 0.0, 0.2643], ["Si", 0.25, 0.25, 0.2643], ["Si", 0.0, 0.5, 0.2643], ["Si", 0.25, 0.75, 0.2643], ["Si", 0.5, 0.0, 0.2643], ["Si", 0.75, 0.25, 0.2643], ["Si", 0.5, 0.5, 0.2643], ["Si", 0.75, 0.75, 0.2643], ["Si", 0.125, 0.375, 0.2202], ["Si", 0.375, 0.125, 0.2202], ["Si", 0.125, 0.875, 0.2202], ["Si", 0.375, 0.625, 0.2202], ["Si", 0.625, 0.375, 0.2202], ["Si", 0.875, 0.125, 0.2202], ["Si", 0.625, 0.875, 0.2202], ["Si", 0.875, 0.625, 0.2202], ["Si", 0.0, 0.25, 0.1762], ["Si", 0.25, 0.0, 0.1762], ["Si", 0.0, 0.75, 0.1762], ["Si", 0.25, 0.5, 0.1762], ["Si", 0.5, 0.25, 0.1762], ["Si", 0.75, 0.0, 0.1762], ["Si", 0.5, 0.75, 0.1762], ["Si", 0.75, 0.5, 0.1762], ["Si", 0.125, 0.125, 0.1321], ["Si", 0.375, 0.375, 0.1321], ["Si", 0.125, 0.625, 0.1321], ["Si", 0.375, 0.875, 0.1321], ["Si", 0.625, 0.125, 0.1321], ["Si", 0.875, 0.375, 0.1321], ["Si", 0.625, 0.625, 0.1321], ["Si", 0.875, 0.875, 0.1321], ["Si", 0.9986, 0.0022, 0.0856], ["Si", 0.2478, 0.2458, 0.0874], ["Si", 0.0018, 0.499, 0.0874], ["Si", 0.2496, 0.7488, 0.0877], ["Si", 0.4994, 0.0015, 0.0878], ["Si", 0.752, 0.248, 0.086], ["Si", 0.5072, 0.4988, 0.089], ["Si", 0.7513, 0.7459, 0.0879], ["Si", 0.1206, 0.3685, 0.0427], ["Si", 0.3712, 0.1211, 0.0421], ["Si", 0.1225, 0.871, 0.0422], ["Si", 0.384, 0.6246, 0.0463], ["Si", 0.6308, 0.3794, 0.0425], ["Si", 0.8736, 0.1252, 0.0378], ["Si", 0.6259, 0.8736, 0.0455], ["Si", 0.876, 0.6211, 0.0424], ["Si", 0.9778, 0.2736, 0.9933], ["Si", 0.267, 0.9713, 0.9985], ["Si", 0.9781, 0.7649, 0.9983], ["Si", 0.2802, 0.4729, 0.0084], ["Si", 0.4828, 0.27, 0.0039], ["Si", 0.767, 0.9678, 0.9988], ["Si", 0.4838, 0.7713, 0.0014], ["Si", 0.773, 0.4848, 0.9952], ["O", 0.0723, 0.5344, 0.755], ["O", 0.4058, 0.2449, 0.731], ["Al", 0.633, 0.651, 0.9213], ["O", 0.8532, 0.3431, 0.6246], ["Zr", 0.004, 0.0165, 0.6236], ["Al", 0.2148, 0.901, 0.6706], ["O", 0.1255, 0.1327, 0.4522], ["O", 0.2826, 0.7596, 0.8867], ["O", 0.8468, 0.75, 0.482], ["O", 0.9926, 0.7802, 0.5515], ["Al", 0.2029, 0.7672, 0.5732], ["Zr", 0.6153, 0.9481, 0.8982], ["Al", 0.8601, 0.7738, 0.587], ["O", 0.0713, 0.951, 0.6901], ["O", 0.0555, 0.6628, 0.8199], ["Zr", 0.1603, 0.7316, 0.7677], ["O", 0.7406, 0.2056, 0.7251], ["Zr", 0.1701, 0.6329, 0.9178], ["Zr", 0.5686, 0.2681, 0.6998], ["Al", 0.4319, 0.6312, 0.5946], ["O", 0.0279, 0.5501, 0.8863], ["Zr", 0.8625, 0.2906, 0.767], ["O", 0.2132, 0.9961, 0.9491], ["Al", 0.943, 0.2521, 0.6597], ["Al", 0.083, 0.4471, 0.708], ["Al", 0.3179, 0.3612, 0.8578], ["O", 0.6124, 0.3724, 0.8862], ["Zr", 0.0005, 0.561, 0.5435], ["O", 0.0096, 0.855, 0.8809], ["O", 0.9741, 0.384, 0.5458], ["O", 0.7462, 0.7131, 0.7539], ["O", 0.3002, 0.2789, 0.4784], ["O", 0.5663, 0.3992, 0.7547], ["Al", 0.4191, 0.9205, 0.7981], ["O", 0.8597, 0.6076, 0.5865], ["O", 0.3659, 0.8968, 0.4613], ["O", 0.8739, 0.8672, 0.9857], ["O", 0.8827, 0.3898, 0.4529], ["Al", 0.1945, 0.5166, 0.6259], ["O", 0.5401, 0.7398, 0.9536], ["O", 0.7553, 0.9868, 0.8402], ["O", 0.2308, 0.5422, 0.9647], ["O", 0.5042, 0.1009, 0.4783], ["Zr", 0.3769, 0.4259, 0.7576], ["O", 0.5827, 0.6334, 0.615], ["O", 0.0825, 0.922, 0.7851], ["Zr", 0.8991, 0.6089, 0.779], ["Zr", 0.3923, 0.647, 0.8377], ["Al", 0.4809, 0.9626, 0.6941], ["O", 0.6992, 0.9892, 0.9521], ["O", 0.1712, 0.8828, 0.614], ["O", 0.1507, 0.6065, 0.5786], ["O", 0.4398, 0.4387, 0.8251], ["Zr", 0.631, 0.4453, 0.8314], ["Al", 0.9933, 0.8171, 0.4955], ["O", 0.2389, 0.365, 0.6149], ["Zr", 0.949, 0.9681, 0.835], ["O", 0.3786, 0.3729, 0.9895], ["Zr", 0.2706, 0.9531, 0.8905], ["O", 0.3795, 0.2472, 0.8871], ["O", 0.8744, 0.3796, 0.981], ["O", 0.1722, 0.129, 0.7402], ["Al", 0.5505, 0.4078, 0.5423], ["O", 0.3292, 0.0175, 0.6761], ["O", 0.791, 0.4743, 0.7502], ["O", 0.692, 0.4055, 0.5675], ["O", 0.1187, 0.0682, 0.8639], ["O", 0.2329, 0.3845, 0.7106], ["Zr", 0.7365, 0.5044, 0.6234], ["O", 0.2521, 0.7723, 0.7051], ["O", 0.5193, 0.4094, 0.4867], ["O", 0.9872, 0.7342, 0.7375], ["O", 0.9262, 0.8438, 0.6343], ["O", 0.9797, 0.1391, 0.7856], ["O", 0.0208, 0.7102, 0.9499], ["O", 0.7625, 0.2393, 0.498], ["O", 0.4452, 0.5765, 0.7171], ["O", 0.9017, 0.1453, 0.8714], ["Al", 0.6406, 0.7788, 0.64], ["O", 0.4876, 0.8084, 0.6676], ["O", 0.3265, 0.6086, 0.6394], ["Zr", 0.866, 0.8112, 0.6971], ["O", 0.6172, 0.1297, 0.8814], ["O", 0.7317, 0.2751, 0.8154], ["O", 0.7286, 0.5548, 0.9506], ["O", 0.9483, 0.4149, 0.8076], ["O", 0.2677, 0.5178, 0.871], ["O", 0.5606, 0.6225, 0.7919], ["O", 0.317, 0.793, 0.7999], ["Al", 0.5282, 0.2455, 0.9066], ["O", 0.325, 0.0346, 0.8229], ["Zr", 0.1877, 0.1509, 0.8057], ["O", 0.3703, 0.8642, 0.9902], ["Zr", 0.6772, 0.7511, 0.8196], ["O", 0.9758, 0.9682, 0.4819], ["O", 0.6421, 0.4296, 0.6745], ["O", 0.9323, 0.1141, 0.576], ["Zr", 0.845, 0.2682, 0.5565], ["O", 0.4391, 0.9732, 0.9068], ["O", 0.8664, 0.7888, 0.8198], ["Al", 0.3809, 0.6904, 0.6845], ["O", 0.8671, 0.1052, 0.6599], ["O", 0.0348, 0.2247, 0.948], ["O", 0.6435, 0.6129, 0.462], ["O", 0.5862, 0.0853, 0.6834], ["O", 0.0709, 0.5245, 0.6602], ["O", 0.093, 0.1771, 0.6498], ["O", 0.7792, 0.5841, 0.8359], ["Zr", 0.2665, 0.2133, 0.683], ["Al", 0.0428, 0.1977, 0.8932], ["Al", 0.4435, 0.239, 0.4955], ["Zr", 0.6388, 0.5666, 0.7268], ["O", 0.2535, 0.3309, 0.8008], ["O", 0.5266, 0.8524, 0.8363], ["O", 0.162, 0.7833, 0.4922], ["O", 0.1324, 0.3043, 0.8623], ["O", 0.2729, 0.5744, 0.788], ["O", 0.7451, 0.6584, 0.6717], ["O", 0.7145, 0.8275, 0.593], ["O", 0.7268, 0.767, 0.8924], ["O", 0.9731, 0.3243, 0.7102], ["O", 0.8678, 0.9767, 0.7321], ["Al", 0.0322, 0.0238, 0.741], ["O", 0.5443, 0.2178, 0.9607], ["O", 0.0297, 0.5631, 0.4808], ["O", 0.4655, 0.2655, 0.5519], ["O", 0.5519, 0.6137, 0.873], ["O", 0.3583, 0.7463, 0.5667], ["O", 0.7062, 0.894, 0.6801], ["O", 0.4847, 0.9391, 0.749], ["Al", 0.7491, 0.0522, 0.6972], ["Zr", 0.1104, 0.4753, 0.8252], ["Al", 0.7509, 0.1509, 0.852], ["O", 0.4329, 0.2648, 0.6479], ["Zr", 0.913, 0.702, 0.8794], ["Al", 0.3865, 0.3334, 0.5981], ["O", 0.4407, 0.4788, 0.5754]]}, "definitions": "The barrier for holes is the channel's valence edge less the insulator's, and that for electrons is the insulator's conduction edge less the channel's. By our own rule, the glass's valence edge passes over one filled level for every 20 anions, which in oxides usually puts it 0.2 to 0.7 eV under the highest, and with nitrogen can put it further. Its conduction edge passes over up to as many empty levels that are spread over fewer than ten atoms.", "run_times": ["r²SCAN and HSE06 on the channel's crystal in our DFT code (8 atoms): 26 s on 16 vCPUs (Intel Xeon).", "melt, quench and vibrations of the glass with PET-MAD, 6 runs (110 atoms): 1,083 to 4,447 s each on 4 vCPUs (AMD EPYC, Intel Xeon).", "r²SCAN relaxation of the glass in our DFT code, 6 runs (110 atoms): 102 to 348 s each on 16 vCPUs (AMD EPYC, Intel Xeon).", "levels of the glass in our DFT code, once with HSE06 and twice with dielectric-dependent PBE0, 6 runs (110 atoms): 188 to 1,112 s each on 16 vCPUs (AMD EPYC, Intel Xeon).", "melt and quench of the insulator on the channel with PET-MAD, 10 runs (225 atoms): 626 to 2,172 s each on 16 vCPUs (AMD EPYC, Intel Xeon).", "r²SCAN relaxation of the stack in our DFT code, 10 runs (225 atoms): 92 to 371 s each on 16 vCPUs (AMD EPYC, Intel Xeon)."]}